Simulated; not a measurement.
{"formula": "LaRhPtIn", "space_group": "P-3m1", "property": "electric field gradients and quadrupole couplings", "method": {"name": "r²SCAN", "program": "dft", "known_error": "These runs use's own PAW data, which differ from the ground state's."}, "notes": ["The gradients are for atoms at rest. Vzz is the tensor's principal value of largest size. A coupling is the size of eQVzz/h, for the isotope's tabulated quadrupole moment Q (Stone, IAEA, INDC(NDS)-0833, 2021). A site's number counts its element's sites in the structure's order.", "Spin–orbit coupling is left out, which can move the gradients at and beside Pt and In. In our tests it moved some heavy elements' by next to nothing, and Bi's in Bi₂Se₃ by over half.", "We haven't compared a gradient at Pt with measurement, so the known error doesn't cover it."], "caution": "Some of these results are doubtful; see the notes after them.", "structure": {"cell": {"a": 4.594, "c": 9.402}, "sites": [["La", "2d", "1/3", "2/3", 0.2426], ["Rh", "2d", "1/3", "2/3", 0.9245], ["Pt", "2d", "1/3", "2/3", 0.5814], ["In", "1a", 0, 0, 0], ["In", "1b", 0, 0, 0.5]], "relaxed_in": "r²SCAN", "starting_structure": "a calculated one from the Open Quantum Materials Database"}, "values": {"sites": {"La": {"Vzz_1e21_V_per_m2": -8.08, "asymmetry": 0.0, "isotope": "139La", "quadrupole_coupling_size_MHz": 40.2, "highest_NQR_line_MHz": 8.62}, "Rh": {"Vzz_1e21_V_per_m2": 1.98, "asymmetry": 0.0}, "Pt": {"Vzz_1e21_V_per_m2": 3.75, "asymmetry": 0.0, "Vzz_axis": "along c"}, "In1": {"Vzz_1e21_V_per_m2": 14.3, "asymmetry": 0.0, "isotope": "115In", "quadrupole_coupling_size_MHz": 268, "highest_NQR_line_MHz": 44.6}, "In2": {"Vzz_1e21_V_per_m2": 17.8, "asymmetry": 0.0, "isotope": "115In", "quadrupole_coupling_size_MHz": 333, "highest_NQR_line_MHz": 55.4}}}, "ground_state": {"method": "r²SCAN", "program": "dft", "energy_above_hull_meV_per_atom": 68, "magnetic_order": "none"}, "notes_on_the_results": {"notes": ["At Pt, a coarser mesh of k-points changes the gradient by 8%.", "By Löwdin's projections in the DFT code, Pt's d orbitals hold 9.08 electrons, and dxy + dx²−y² − (dxz + dyz)/2 − dz² is −0.08, with z along the axis of Vzz. These counts move charge from anions to cations, so they compare only between sites with like neighbours, and to about 0.03 electron. A positive imbalance makes Vzz more positive, but uneven p orbitals, which aren't counted, often outweigh it.", "The gradient at Pt is what is left of large parts that cancel.", "At La, Rh, In1 and In2, a coarser mesh of k-points may change the gradient by up to a quarter, or by 0.04 × 10²¹ V/m² where it is small."]}, "run_times": {"this_property": ["r²SCAN single point with electric field gradients (8 atoms, 2,916 k-points): 2.3 min on 4 vCPUs (Intel Xeon).", "r²SCAN single point with electric field gradients on a coarser k-mesh as a check (8 atoms, 1,344 k-points): 46 s on 4 vCPUs (Intel Xeon).", "r²SCAN single point (8 atoms, 576 k-points): 27 s on 4 vCPUs (Intel Xeon).", "Together these used 14 vCPU-minutes."]}}